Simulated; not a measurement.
{"formula": "MnSb2O6", "space_group": "P4_2/mnm", "property": "effective masses", "method": {"name": "r²SCAN+U without spin–orbit coupling or phonons, as the bare bands' conductivity masses, averaged over each edge's carriers at 300 K", "program": "The DFT code and BoltzTraP2 26.3.1"}, "notes": ["A carrier's mass is the harmonic mean over directions.", "The distance to the next band is the least at one k-point, among the states within 0.1 eV of the edge.", "The masses are averaged over magnetic domains.", "The moments are held in their order, which a real crystal may have lost at 300 K. Another order, even of nearly the same energy, can halve or double a heavy mass.", "These masses can depend strongly on the U, and with the same U two codes differed by a quarter in one of our tests. Real carriers in such a crystal may hop as small polarons, which are left out.", "The remaining notes are on the crystal's structure and ground state.", "In our tests on oxides of divalent Mn or Ni, the gap in r²SCAN with a U was mostly too narrow, by up to 1.8 eV.", "r²SCAN+U can choose the wrong magnetic order, or give one to a crystal that really has none."], "caution": "Some of these results are doubtful; see the notes after them.", "structure": {"cell": {"a": 4.732, "c": 9.423}, "sites": [["Mn", "2a", 0, 0, 0], ["Sb", "4e", 0, 0, 0.3323], ["O", "4f", 0.3151, 0.3151, 0], ["O", "8j", 0.2979, 0.2979, 0.3228]], "relaxed_in": "r²SCAN+U (U = 1.7 eV on Mn)", "starting_structure": "a calculated one from the Alexandria database"}, "values": {"electron_mass_mₑ": 0.3, "electron_masses_by_direction_mₑ": {"in the ab plane": 0.32, "along c": 0.27}, "electron_density_of_states_mass_mₑ": 0.3, "effective_density_of_conduction_states_at_300_K_per_cm3": 4.2e+18, "distance_to_the_next_conduction_band_of_its_spin_eV": 2.0, "hole_mass_mₑ": 8.5, "hole_masses_by_direction_mₑ": {"in the ab plane": 6.8, "along c": 18}, "hole_density_of_states_mass_mₑ": 9.5, "effective_density_of_valence_states_at_300_K_per_cm3": 7.3e+20, "distance_to_the_next_valence_band_of_its_spin_eV": 0.0}, "ground_state": {"method": "r²SCAN+U", "program": "dft", "energy_above_hull_meV_per_atom": 9, "magnetic_order": "antiferromagnetic"}, "notes_on_the_results": {"notes": ["The gap of these bands, 0.14 eV, is well under HSE06's, 0.96, so a light band's mass is probably too light.", "The real crystal may be a metal, without these band edges.", "The magnetic cell is twice as large as the crystal's primitive cell. That folds the bands, so the next band can be the same one, brought from another wavevector.", "The remaining notes are on the crystal's structure and ground state.", "The crystal lies 9 meV per atom above another structure of this formula, a measured one (COD 1530956) in space group P321.", "The ground state's band edges weren't searched for again with spin–orbit coupling, so its gap with that may be too wide."], "on_the_method": {"known_error": "We have no test on magnets or on bands as narrow as its holes', whose masses depend strongly on the functional and the U, and whose real carriers often hop as small polarons."}}, "run_times": {"this_property": ["r²SCAN+U single point with band energies, 7 runs (36 atoms, 216 k-points, spin-polarised): from 49 s (bands at 1 k-point) to 15 min (bands at 320 k-points) on 16 vCPUs, summing to 39 min.", "BoltzTraP2, band interpolation and Boltzmann transport (36 atoms, 10 bands, 339 irreducible k-points): 13 s on 4 vCPUs (AMD EPYC).", "Together these used 11 vCPU-hours."]}}